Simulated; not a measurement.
{"formula": "Cs4Ce3AgS8", "space_group": "R-3m", "property": "band gap", "method": {"name": "HSE06, without phonons or spin–orbit coupling", "program": "The DFT code, with its own PAW data", "known_error": "We have no test on such magnets, and in our tests on 44 magnetic insulators of 3d metals HSE06 missed the measured gap by 0.7 eV on average."}, "notes": ["The remaining notes are on the crystal's structure and ground state.", "r²SCAN leaves the 4f electron of trivalent Ce at the Fermi level, which can make an insulator a metal. A partly filled 4f shell has several states in r²SCAN, and a calculation can end in one that is up to 0.1 eV per atom above the lowest.", "r²SCAN+rVV10 can give a metal moments that are too large, or that the real one lacks, and can choose the wrong order."], "caution": "The crystal's structure or ground state is in some doubt; see the notes after the results.", "structure": {"cell": {"a": 8.269, "c": 24.013}, "sites": [["Cs", "3a", 0, 0, 0], ["Cs", "9e", 0.5, 0, 0], ["Ag", "3b", 0, 0, 0.5], ["Ce", "9d", 0.5, 0, 0.5], ["S", "6c", 0, 0, 0.2293], ["S", "18h", 0.16, 0.84, 0.1055]], "relaxed_in": "r²SCAN+rVV10", "starting_structure": "a calculated one from the Alexandria database"}, "values": {"band_gap_eV": 1.2, "gap_type": null, "least_direct_gap_eV": null, "sizes_of_the_largest_moments_within_atomic_spheres_μB": {"Ce": 0.99}}, "ground_state": {"method": "r²SCAN+rVV10", "program": "dft", "energy_above_hull_meV_per_atom": 63, "band_gap_eV": 0.0, "magnetic_order": "ferromagnetic", "kind_of_order_is_decided_in_this_method": false}, "notes_on_the_results": {"notes": ["By itself the majority spin has a gap of 1.20 eV, and the minority spin one of 1.24.", "The band edges were sought over the whole zone, but the least direct gap wasn't.", "HSE06's state is the lowest that the DFT code found in a search among other orbitals, spin states and valences, in the ground state's cell and magnetic order.", "It lies 24 meV per atom below the state that HSE06 reaches without a search, which has no gap.", "That search began from unequal moments on like atoms, after one from the ground state's moments had ended higher.", "Atoms of Ce whose moments are alike in size in r²SCAN+rVV10, at about 0.40 μB, have from 0.00 to 0.99 μB in it.", "Its electrons have less symmetry than the structure, which wasn't relaxed in that state.", "A distortion would probably widen the gap.", "The search can miss a lower state, and doesn't try orders of the charges or orbitals that need a larger cell.", "The gap is from a k-mesh of 50 points, and changes by under 1% on one of 147.", "The structure was relaxed as a metal's, since r²SCAN+rVV10 leaves it no gap.", "The remaining notes are on the crystal's structure and ground state.", "The magnetic order is undecided, since the lowest states are too close to rank with confidence.", "The ground state's Fermi level lies less than 0.1 eV below a gap of about 0.4 eV, with 2 holes between them for every 16 atoms."]}, "run_times": {"this_property": ["HSE06 single point (16 atoms, 50 k-points, spin-polarised): 45 s on 16 vCPUs (Intel Xeon).", "HSE06 first search for a lower state of the electrons (16 atoms, 50 k-points, spin-polarised): 16 min on 16 vCPUs (Intel Xeon).", "HSE06 single point from unequal moments, 2 runs (16 atoms, 50 k-points, spin-polarised): 1.7 to 2.0 min each on 16 vCPUs (Intel Xeon).", "HSE06 search for a lower state of the electrons (16 atoms, 50 k-points, spin-polarised): 14 min on 16 vCPUs (Intel Xeon).", "HSE06 single point with a search for the band edges (16 atoms, 50 k-points, spin-polarised): 90 s on 16 vCPUs (Intel Xeon).", "HSE06 single point with a search for the band edges, on a denser k-mesh (16 atoms, 147 k-points, spin-polarised): 5.1 min on 16 vCPUs (Intel Xeon).", "Together these used 11 vCPU-hours."]}}